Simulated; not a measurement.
{"formula": "AlSBr", "space_group": "C2/m", "property": "effective masses", "method": {"name": "r²SCAN+rVV10 without spin–orbit coupling or phonons, as the bare bands' conductivity masses, averaged over each edge's carriers at 300 K", "program": "The DFT code and BoltzTraP2 26.3.1", "known_error": "In our tests against HSE06 with spin–orbit coupling, r²SCAN's mean masses were 8% off for the electrons of 12 semiconductors and 13% off for the holes of nine, which were mostly too light."}, "notes": ["A carrier's mass is the harmonic mean over directions.", "The distance to the next band is the least at one k-point, among the states within 0.1 eV of the edge.", "Coordinates of k are in the reciprocal axes of the conventional cell.", "The remaining notes are on the crystal's structure and ground state.", "The gap in r²SCAN+rVV10 is typically 20 to 30% too narrow, by our tests."], "caution": "Some of these results are doubtful; see the notes after them.", "values": {"electron_mass_mₑ": 0.54, "electron_masses_by_direction_mₑ": {"along b": 0.2, "at 7° from c": 1.9, "at 7° from the normal to the bc plane": 11}, "electron_density_of_states_mass_mₑ": 2.0, "effective_density_of_conduction_states_at_300_K_per_cm3": 7.3e+19, "conduction_bottom_at": "near k = (0.49, 0, 0.08)", "distance_to_the_next_conduction_band_eV": 0.56, "hole_mass_mₑ": 1.6, "hole_masses_by_direction_mₑ": {"along b": 0.56, "at 5° from the normal to the ab plane": 22, "at 5° from a": 39}, "hole_density_of_states_mass_mₑ": 6.0, "effective_density_of_valence_states_at_300_K_per_cm3": 3.7e+20, "valence_top_at": "zone-boundary point k = (1, 0, 0)", "distance_to_the_next_valence_band_eV": 0.07}, "structure": {"cell": {"a": 14.005, "b": 3.695, "c": 6.666, "beta": 115.66}, "sites": [["Al", "4i", 0.1744, 0, 0.0446], ["S", "4i", 0.3577, 0, 0.1791], ["Br", "4i", 0.1122, 0, 0.3046]], "relaxed_in": "r²SCAN+rVV10", "starting_structure": "a calculated one from the Alexandria database"}, "ground_state": {"method": "r²SCAN+rVV10", "program": "dft", "energy_above_hull_meV_per_atom": 15, "magnetic_order": "none"}, "notes_on_the_results": {"notes": ["The valence band comes within 0.02 eV of its top at a point near k = (0.49, 0, 0.08) too.", "With spin–orbit coupling the valence top is at Γ, so the holes' masses may differ from these.", "The remaining notes are on the crystal's structure and ground state.", "The crystal lies 15 meV per atom above another structure of this formula, one from Alexandria in space group Pca2_1."]}, "run_times": {"this_property": ["r²SCAN+rVV10 single point with band energies, 2 runs (6 atoms, 60 k-points): 6 s (bands at 1 k-point) and 17 s (bands at 112 k-points) on 4 vCPUs (Intel Xeon).", "r²SCAN+rVV10 single point with band energies, 4 runs (6 atoms, 60 k-points): from 5 s (bands at 264 k-points) to 8 s (bands at 255 k-points) on 16 vCPUs (Intel Xeon), summing to 27 s.", "BoltzTraP2, band interpolation and Boltzmann transport (6 atoms, 4 bands, 607 irreducible k-points): 7 s on 4 vCPUs (AMD EPYC).", "Together these used 9.2 vCPU-minutes."]}}